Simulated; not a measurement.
{"formula": "Ti4Zn2In3", "space_group": "C2/m", "property": "orbital make-up of the electronic states", "method": {"name": "r²SCAN, with Löwdin's projections of the states", "program": "our DFT code", "known_error": "In our tests on 61 crystals, our DFT code and VASP agreed within 0.05 eV on a centre and 1 point on a share nine times in ten, but another choice of orbitals often changes a share by 10 to 60% of itself, and typically moves a centre by 0.1 eV, or by 0.3 for an early metal's d and 0.7 for a metal's p."}, "notes": ["Our DFT code projects the states on free atoms' orbitals, made orthogonal by Löwdin's method, and our own script averages over energy, so counts and shares are approximate.", "A shell's centre is the mean energy of the middle 80% of its filled states, over all its element's atoms, and its marks are the means around their 10% and 90% points. Its count includes its share of the bonds, so a formally empty shell has one too.", "In our tests against measurement (in arXiv:1505.05245 and arXiv:2007.11150), r²SCAN put the d states of Zn and Cd 1.6 to 3.2 eV too high.", "Energies are from the Fermi level, and states are counted down to −17 eV. A shell may have gaps between its marks, so its centre is a mean and needn't be a level. Weight in a distant band can pull a mark far out, and the centre too.", "Densities of states are of both spins, and are converged to about 5%, except beside narrow peaks and in dips. Those at the Fermi level are averaged over about 0.1 eV, so beside a steep edge they take in its tail.", "The rest of the states lies in shells that aren't named, such as most elements' outer s, or in no orbital, as between the atoms. Most metals' empty p shells aren't projected on, so their neighbours' counts and shares take in part of that weight.", "These states are calculated without spin–orbit coupling, which would split In 5p.", "The remaining notes are on the crystal's structure and ground state.", "r²SCAN can give a metal moments that are too large, or that the real one lacks, and can choose the wrong order."], "structure": {"cell": {"a": 9.555, "b": 4.02, "c": 8.894, "beta": 107.54}, "sites": [["Ti", "4i", 0.0195, 0, 0.6799], ["Ti", "4i", 0.3241, 0, 0.1123], ["Zn", "4i", 0.3486, 0, 0.7882], ["In", "2a", 0, 0, 0], ["In", "4i", 0.3269, 0, 0.441]], "relaxed_in": "r²SCAN", "starting_structure": "a calculated one from the Alexandria database"}, "values": {"filled_shells": {"Ti 3d": {"electrons_per_atom": 3.0, "centre_eV": -1.44, "lower_mark_eV": -3.9, "upper_mark_eV": -0.3}, "Zn 3d": {"electrons_per_atom": 9.9, "centre_eV": -7.37, "lower_mark_eV": -7.5, "upper_mark_eV": -7.2}, "In 5s": {"electrons_per_atom": 1.2, "centre_eV": -6.25, "lower_mark_eV": -8.8, "upper_mark_eV": -2.6}, "In 5p": {"electrons_per_atom": 2.7, "centre_eV": -3.15, "lower_mark_eV": -6.9, "upper_mark_eV": -0.8}}, "states_at_the_fermi_level_per_eV_per_atom": 0.41, "mean_states_per_eV_per_atom_in_ranges_from_the_fermi_level": {"−1.5 to 0 eV": 0.74, "−0.3 to 0 eV": 0.46, "0 to 0.3 eV": 0.51, "0 to 1.5 eV": 0.85}, "shares_at_the_fermi_level_percent": {"Ti 3d": 75, "In 5p": 14, "In 5s": 1, "Zn 3d": 1, "the rest": 10}, "states_at_the_fermi_level_per_eV_per_atom_of_its_element": {"Ti 3d": 0.69, "Zn 3d": 0.011, "In 5s": 0.017, "In 5p": 0.17}}, "ground_state": {"method": "r²SCAN", "program": "our DFT code", "energy_above_hull_meV_per_atom": 118, "magnetic_order": "antiferromagnetic"}, "notes_on_the_results": {"notes": ["Within 1.5 eV of the Fermi level the density of states, per eV and atom and averaged over about 0.1 eV, is highest (1.18) at +1.10 eV. Within 1.5 eV of the Fermi level it is lowest (0.39) at −0.05 eV."]}, "run_times": {"this_property": ["Our DFT code, r²SCAN single point with density of states (18 atoms, 324 k-points, 2,023-point k-mesh for the density of states, spin-polarised): 4.8 min on 16 vCPUs (Intel Xeon)."]}}